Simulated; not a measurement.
{"formula": "Y4Ga2O9", "space_group": "P2_1/c", "property": "point defect", "of": {"defect": "Cl on O's site", "site": ["O", "4e", 0.1882, 0.0058, 0.6052]}, "method": {"name": "r²SCAN supercell at one k-point, searched from several starting structures in PBEsol, corrected for its size, and set against HSE06's band edges", "program": "VASP 6.6.1, with our DFT code for the band edges and the permittivity, and pydefect 0.10.1 for the correction"}, "notes": ["The remaining notes are on the crystal's structure and ground state.", "The gap in r²SCAN is typically 20 to 30% too narrow, by our tests."], "caution": "Some of these results are doubtful; see the notes after them.", "structure": {"cell": {"a": 7.359, "b": 10.535, "c": 11.307, "beta": 107.87}, "sites": [["Y", "4e", 0.0841, 0.115, 0.4095], ["Y", "4e", 0.236, 0.6183, 0.7201], ["Y", "4e", 0.2741, 0.1001, 0.7995], ["Y", "4e", 0.4079, 0.6309, 0.058], ["Ga", "4e", 0.0851, 0.6729, 0.3914], ["Ga", "4e", 0.4463, 0.1678, 0.1209], ["O", "4e", 0.0251, 0.5149, 0.3266], ["O", "4e", 0.0351, 0.2345, 0.7478], ["O", "4e", 0.1179, 0.7393, 0.5455], ["O", "4e", 0.1882, 0.0058, 0.6052], ["O", "4e", 0.3136, 0.2356, 0.9719], ["O", "4e", 0.3213, 0.7315, 0.387], ["O", "4e", 0.3342, 0.0009, 0.3915], ["O", "4e", 0.4333, -0.0018, 0.141], ["O", "4e", 0.4783, 0.2467, 0.7688]], "relaxed_in": "r²SCAN", "starting_structure": "a calculated one from the Materials Project"}, "values": {"host_band_gap_eV": 5.34, "stable_charges": [1, -1], "transition_levels": [{"charges": "+1/-1", "above_valence_band_eV": 4.21, "below_conduction_band_eV": 1.12}], "formation_energy_with_fermi_level_at_valence_band_top_eV": {"+1": -2.71, "0": 1.94, "-1": 5.72}, "formation_energy_with_fermi_level_in_mid_gap_eV": -0.04, "growth_for_these_energies": {"favours_the_defect": "most", "chemical_potentials_from_elements_at_0_K_eV": {"Cl": -2.47, "O": -3.65}, "in_equilibrium_with": ["the phases into which the crystal would decompose, in its place", "elemental Ga", "solid Y₂O₃ from the Materials Project", "solid Y₃Ga₅O₁₂ from the Materials Project", "solid YOCl from the Materials Project"]}, "capture_of_a_carrier": {"charge_before": -1, "captures": "hole", "zero_phonon_line_eV": 3.78, "relaxation_energy_eV": 1.7, "mean_phonon_energy_meV": 47, "huang_rhys_factor": null, "classical_barrier_to_nonradiative_capture_eV": 0.63, "emission_peak_if_radiative_eV": 2.07, "emission_width_at_300_K_eV": 0.78}}, "ground_state": {"method": "r²SCAN", "program": "our DFT code", "energy_above_hull_meV_per_atom": 29, "magnetic_order": "none"}, "notes_on_the_results": {"notes": ["Charges from +1 to −1 were calculated, in a supercell of 120 atoms whose images lie 11.4 Å apart. There, at one mean-value k-point, away from Γ, VASP relaxed 13 defect structures with PBEsol, and then, with r²SCAN, the best at each charge that the defect held. A relaxation stops, often at its first step in the second functional, once it is predicted to gain under 4 meV more in the first or 8 meV in the second, and that gain is counted. One that runs out of steps may have up to 50 meV left. The size correction (after Kumagai and Oba) uses a static permittivity of 12.8 to 14.7 by axis. Of three sites it is on the one that is lowest at a charge of +1, by 1.59 and 1.82 eV in PBEsol. Its other charges were started only there, and on another site its levels may differ. Of the nine sites that O has, only three were calculated.", "Aligned by the mean electrostatic potential, HSE06's valence-band top lies 0.76 eV below r²SCAN's, and its conduction-band bottom 0.31 eV above r²SCAN's, whose gap is 4.26 eV with the supercell's settings. Unless it is said below, a deep level stays put while those edges move, so its depth changes by that edge's shift.", "The level (+1/−1) takes more than one electron at once (negative U), and there the charge 0 lies 0.44 eV higher.", "At a charge of +1, it has 4 Y at 2.66 to 2.76 Å and 4 O at 3.03 to 3.21 Å, where O had 4 Y at 2.32 to 2.40 Å and 3 O at 2.90 to 3.28 Å, and lies 0.3 Å off the site. At a charge of −1, it has 4 Y at 2.67 to 2.80 Å and 4 O at 3.01 to 3.24 Å, where O had 4 Y at 2.32 to 2.40 Å and 3 O at 2.90 to 3.28 Å, and 2 Ga atoms have moved 0.6 to 0.7 Å off their sites.", "These energies put the crystal 29 meV per atom above its competing phases of other formulas, which is within the functional's error, so it is taken as level with them, which narrows the chemical potentials' range or fixes them.", "At a charge of −1 the defect can capture a hole from the valence-band top, which frees 3.78 eV. The atoms then move, by 9.7 amu^½ Å in mass-weighted distance, and give 1.70 eV to phonons, so the emission peaks at 2.07 eV. Of that relaxation, 0.26 eV is the correction for the cell's size, mostly for the ions' polarisation beyond it. The motion and its forces are only those within the cell. By the forces that set off that motion, the phonons' mean energy is 47 meV, and so the Huang–Rhys factor is 36. That makes the band 0.67 eV wide at half its height in the cold, and 0.78 eV at 300 K. The two states' parabolas cross 0.63 eV up, which is the classical barrier to capture without light. Any error in HSE06's gap passes into these energies. This capture is at the level (0/−1), 3.78 eV above the valence-band top and 1.56 eV below the conduction-band bottom. That isn't among the levels above, since the state at a charge of 0 misses being stable by 0.44 eV where it comes nearest. In that state, with one unpaired electron and 58% of the atoms' spin on two Ga and two O, it has 4 Y at 2.68 to 2.79 Å and 4 O at 3.06 to 3.21 Å, where O had 4 Y at 2.32 to 2.40 Å and 3 O at 2.90 to 3.28 Å, and lies 0.3 Å off the site. Stiff modes rule the phonons' mean energy, and far softer ones the atoms' motion, so that Huang–Rhys factor can't be trusted. The hole is taken from its band's edge, though by this method it first traps itself in this crystal, by 0.83 eV, which would lower the zero-phonon line by as much. In our tests in GaN, this method's emission peaks were 0.15 to 0.9 eV too low.", "Cl₂ and O₂ are taken as no richer than at 1000 K and 1 bar, and all else is at 0 K. With the Fermi level less than 2.71 eV above the valence-band top its energy is below zero, so it would form until it had pushed the Fermi level back.", "Only the nearest neighbours are listed, so longer bonds may be left out. HSE06 often makes so wide a gap too narrow, by a few tenths of an eV or, in the widest, by over 2 eV, so levels may lie further from one edge or both than is given, and one just inside the true gap may be missed. The edges' error also passes into the formation energies of charged states, and of those with a shallow or localised carrier."], "on_the_method": {"known_error": "Twenty donors' levels were 0.15 eV from measured ones on average, but the seven deeper than 0.1 eV were 0.4 off and the worst 1.4; formation energies were 0.5 eV off for Schottky and Frenkel pairs, nearly all in halides, and a like calculation of neutral oxygen vacancies was 0.8 eV off."}}, "run_times": {"this_property": ["Our DFT code, r²SCAN single point (60 atoms, 12 k-points): 13 s on 16 vCPUs (Intel Xeon).", "Our DFT code, HSE06 single point with band energies (60 atoms, 6 k-points, bands at 1 k-point): 2.7 min on 32 vCPUs (Intel Xeon).", "Our DFT code, r²SCAN single point with band energies (60 atoms, 24 k-points, bands at 4 k-points): 22 s on 16 vCPUs (Intel Xeon).", "Our DFT code, r²SCAN DFPT Γ-point phonons, permittivity and Born charges with their ground state (60 atoms, 12 k-points, further k-points of its own for the field's response): 8.4 min on 16 vCPUs (Intel Xeon).", "pydefect, finite-size charge corrections, 13 runs: 2 to 4 s each on 4 vCPUs, summing to 36 s.", "Its runs, timed or not, include those on the perfect crystal, and any on an element, but not those behind its hull of competing phases."]}}